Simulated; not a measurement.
{"formula": "CoCrO3", "space_group": "R-3", "property": "magnetic ground state among collinear orders", "method": {"name": "r²SCAN+U (U = 2.3 eV on Co and 1 eV on Cr)", "program": "dft", "known_error": "On oxides and halides with a U in our tests, it told rightly whether a magnet has a net moment or is an antiferromagnet in 158 of 184, missed measured ordered moments by 0.3 μB on average, and gave an order to 10 of 11 that really have none. Its competing phases and elements may have used one too. Put on one zero, their energies agreed within 0.13 meV per atom in nine of ten, but about one magnetic run in fifty ended in another state."}, "notes": ["The moments are spins alone, and a site's is that within a sphere whose radius is about 0.4 of its atom's shortest bond.", "In our tests on oxides, the gap in r²SCAN with a U missed measured ones by 0.5 eV on average, and was about as often too wide as too narrow."], "caution": "Some of these results are doubtful; see the notes after them.", "values": {"magnetic_order": "antiferromagnetic", "kind_of_order_is_decided_in_this_method": true, "net_moment_μB_per_formula_unit": 0.0, "site_moments_μB": {"Co": [0.03, -0.03], "Cr": [2.36, -2.36]}, "list_of_orders": [{"order": "the ground state's order (spins opposed in all of the Cr–Cr pairs at 2.87 Å and all at 3.93 Å)", "energy_meV_per_magnetic_atom": -37}, {"order": "spins opposed in all of the Cr–Cr pairs at 2.87 Å and none at 3.93 Å", "energy_meV_per_magnetic_atom": -22}, {"order": "spins opposed in 2/3 of the Cr–Cr pairs at 2.87 Å and all at 3.93 Å", "energy_meV_per_magnetic_atom": -18.1}, {"order": "spins opposed in 2/3 of the Cr–Cr pairs at 2.87 Å and none at 3.93 Å", "energy_meV_per_magnetic_atom": -16.6}, {"order": "parallel spins", "energy_meV_per_magnetic_atom": 0}]}, "structure": {"cell": {"a": 4.857, "c": 13.378}, "sites": [["Co", "6c", 0, 0, 0.1559], ["Cr", "6c", 0, 0, 0.3501], ["O", "18f", 0.007, 0.3087, 0.7523]], "relaxed_in": "r²SCAN+U (U = 2.3 eV on Co and 1 eV on Cr)", "starting_structure": "a calculated one from the Open Quantum Materials Database"}, "ground_state": {"method": "r²SCAN+U", "program": "dft", "energy_above_hull_meV_per_atom": 61}, "notes_on_the_results": {"notes": ["By their coarse meshes of k-points, the list's energies can be several meV off.", "Spins are opposed in all of the Cr–Cr pairs at 2.84 Å and in all at 4.01 Å. The spins form alternating (012) layers, 1.4 to 2.1 Å apart.", "This is the lowest state found from 14 collinear starts. The list's distances and energies, per Cr, are from rougher runs with fewer k-points, on the structure relaxed from parallel spins. With the two compared states relaxed and with the full k-points, this state lies 49 meV per Cr below parallel spins. The list leaves out further states, from −2.8 up.", "A run that starts from free atoms' orbitals, with high parallel spins, ends instead in another insulating state with moments of 3.0 μB. That lies 233 meV per atom above the lowest state that a search of the orbitals finds, with both on a starting guess that a learned potential had relaxed and DFT hadn't."]}}